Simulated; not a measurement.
{"formula": "La2TiAu3Ge4", "space_group": "P-4m2", "property": "magnetic ground state among collinear orders", "method": {"name": "r²SCAN", "program": "dft", "known_error": "On metals with no moment on V to Ni or in an f shell in our tests, it told rightly whether a magnet has a net moment or is an antiferromagnet in 4 of 7, gave moments to 7 of 18 that have no magnetic order, and made weak magnets' moments several times too large. Its competing phases and elements may have used any of our builds. Put on one zero, their energies agreed within 0.13 meV per atom in nine of ten, but about one magnetic run in fifty ended in another state."}, "notes": ["The moments are spins alone, and a site's is that within a sphere whose radius is about 0.4 of its atom's shortest bond.", "A label such as Ge3 counts that element's sites, in the structure's order.", "The values with spin–orbit coupling rest on a further run, with no atom moved and the spins started along c. All the others leave it out.", "The polarisation is averaged over about 0.1 eV.", "r²SCAN can give a metal moments that are too large, or that the real one lacks, and can choose the wrong order."], "caution": "Some of these results are doubtful; see the notes after them.", "values": {"magnetic_order": "ferromagnetic", "kind_of_order_is_decided_in_this_method": false, "net_moment_μB_per_formula_unit": 1.13, "magnetisation_T": 0.063, "site_moments_μB": {"La": 0.05, "Ti": 0.72, "Ge3": -0.03}, "spin_polarisation_at_fermi_level_percent": 49, "with_spin_orbit": {"sizes_of_spin_moments_μB": {"Ti": 0.72}, "net_spin_moment_μB_per_formula_unit": 1.11}, "without_it_on_the_same_k_points": {"sizes_of_spin_moments_μB": {"Ti": 0.72}, "net_spin_moment_μB_per_formula_unit": 1.14}, "list_of_orders": [{"order": "parallel spins", "energy_meV_per_magnetic_atom": 0}, {"order": "spins opposed in none of the Ti–Ti pairs at 4.38 Å and all at 10.97 Å", "energy_meV_per_magnetic_atom": 3.2}, {"order": "spins opposed in 1/4 of the Ti–Ti pairs at 4.38 Å and none at 10.97 Å", "energy_meV_per_magnetic_atom": 15.6}, {"order": "spins opposed in half of the Ti–Ti pairs at 4.38 Å and all at 10.97 Å", "energy_meV_per_magnetic_atom": 52}, {"order": "spins opposed in all of the Ti–Ti pairs at 4.38 Å and none at 10.97 Å", "energy_meV_per_magnetic_atom": 64}]}, "structure": {"cell": {"a": 4.376, "c": 10.968}, "sites": [["La", "2g", 0, 0.5, 0.2571], ["Ti", "1a", 0, 0, 0], ["Au", "1b", 0.5, 0.5, 0], ["Au", "2g", 0, 0.5, 0.6322], ["Ge", "1c", 0.5, 0.5, 0.5], ["Ge", "1d", 0, 0, 0.5], ["Ge", "2g", 0, 0.5, 0.865]], "relaxed_in": "r²SCAN", "starting_structure": "a calculated one from the Alexandria database"}, "ground_state": {"method": "r²SCAN", "program": "dft", "energy_above_hull_meV_per_atom": 80}, "notes_on_the_results": {"notes": ["By their coarse meshes of k-points, the list's energies can be several meV off.", "The magnetic order is undecided, since the lowest states are too close to rank with confidence. One of them has opposed spins and no net moment, and the values are for another.", "This is the lowest state found from eight collinear starts. The list's distances and energies, per Ti, are from rougher runs with fewer k-points, on the structure relaxed from parallel spins. With the full k-points, and relaxed only where that promised a gain, the best other state lies 2.0 meV per Ti higher. The list leaves out further states, from +53 up."]}}